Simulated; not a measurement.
{"formula": "Ba2OI2", "space_group": "Ibam", "property": "dielectric response", "method": {"name": "r²SCAN perturbation theory for the field, and r²SCAN+rVV10 finite displacements for the vibrations, at 0 K", "program": "dft", "known_error": "In our tests against measurements, in r²SCAN, electronic permittivities of main-group and closed-shell compounds were typically 4% too high (65 crystals), and static ones under 20 were 4% off (85, mostly measured at room temperature)."}, "notes": ["The indices and the reflectance, at normal incidence, hold well below the gap and above the vibrations, and the polarisability is by Clausius and Mossotti's relation. A single permittivity is a mean over directions, and the single index and the reflectance follow from the mean electronic permittivity. The principal indices are listed lowest first, and the birefringence is their spread.", "Tensors have x along a and y in the plane of a and b, and a Born tensor is that of the atom at its site's listed position, with a row for each direction of the field.", "The listed frequencies are harmonic, at Γ and transverse, with each degenerate set given once. Stability away from Γ wasn't calculated.", "The values leave out spin–orbit coupling.", "The remaining notes are on the crystal's structure and ground state.", "The gap in r²SCAN+rVV10 is typically 20 to 30% too narrow, by our tests.", "With spin–orbit coupling a gap in r²SCAN+rVV10 is usually too narrow, so it needn't be nearer the real one than the gap without."], "values": {"static_permittivity": 8.8, "electronic_permittivity": 3.72, "ionic_permittivity": 5.08, "refractive_index": 1.93, "principal_refractive_indices": [1.918, 1.925, 1.944], "birefringence": 0.026, "reflectance_below_the_gap": 0.101, "electronic_polarisability_Å3_per_formula_unit": 20.1, "static_permittivity_tensor": [[9.21, 0, 0], [0, 7.68, 0], [0, 0, 9.51]], "electronic_permittivity_tensor": [[3.68, 0, 0], [0, 3.71, 0], [0, 0, 3.78]], "born_charges_e": [{"site": "Ba", "mean": 2.67, "tensor": [[2.55, 0.54, 0], [0.53, 2.61, 0], [0, 0, 2.84]]}, {"site": "O", "mean": -2.77, "tensor": [[-2.61, 0, 0], [0, -2.4, 0], [0, 0, -3.31]]}, {"site": "I", "mean": -1.28, "tensor": [[-1.25, -0.01, 0], [0.03, -1.41, 0], [0, 0, -1.18]]}], "infrared_active_frequencies_cm-1": [54, 63, 72, 72, 74, 92, 93, 282, 328, 338], "permittivity_that_each_adds": [0.42, 0.21, 0.05, 1.02, 0.98, 0.72, 0.04, 0.89, 0.41, 0.34], "other_optical_frequencies_cm-1": [51, 53, 55, 57, 69, 72, 74, 75, 88, 88, 92, 124, 133, 154, 245, 255, 390], "highest_polar_longitudinal_frequency_cm-1": 383}, "structure": {"cell": {"a": 7.445, "b": 14.012, "c": 6.794}, "sites": [["Ba", "8j", 0.174, 0.094, 0], ["O", "4a", 0, 0, 0.25], ["I", "8j", 0.1607, 0.3499, 0]], "relaxed_in": "r²SCAN+rVV10", "starting_structure": "a calculated one from the Materials Project"}, "ground_state": {"method": "r²SCAN+rVV10", "program": "dft", "energy_above_hull_meV_per_atom": 0, "magnetic_order": "none"}, "notes_on_the_results": {"notes": ["Of the 5.08 that the ions add to the mean permittivity, 1.02 comes from the vibration at 72 cm⁻¹ (kinetic energy 53% I and 45% Ba), 0.98 from that at 74 cm⁻¹ (59% I and 41% Ba) and 0.89 from that at 282 cm⁻¹ (96% O). The lowest vibration that adds 0.1 or more is at 54 cm⁻¹ (81% I and 17% Ba), and adds 0.42. The polar vibrations' mean frequency, weighted by what each adds and taken over inverse squares, is 86 cm⁻¹.", "The lowest optical vibration's kinetic energy is 88% Ba and 12% I, and the highest one's 98% O.", "The structure's symmetry forbids piezoelectricity."]}, "run_times": {"this_property": ["r²SCAN+rVV10 finite-difference Γ-point phonons with their ground state (10 atoms, 32 k-points): 41 s on 16 vCPUs (AMD EPYC).", "r²SCAN DFPT permittivity and Born charges with their ground state (10 atoms, 32 k-points, further k-points of its own for the field's response): 14 s on 16 vCPUs (AMD EPYC).", "Together these used 15 vCPU-minutes."]}}